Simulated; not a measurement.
{"formula": "C5H13N3O3", "space_group": "P-1", "property": "Bader charges", "method": {"name": "r²SCAN+rVV10, with Bader's analysis of the density", "program": "our DFT code", "known_error": "In our tests on over 100 crystals, our DFT code's and VASP's mean charges of an element differed by 0.01 e in the median, and by about 0.3 e at most, in perchlorates, where our DFT code's match a calculation with all the electrons."}, "notes": ["Sites are numbered by element in the order of the structure's list, and are given only where an element's atoms differ by 0.05 e or more.", "A Bader charge is not an oxidation state: in a salt it's usually smaller, and in an alloy it also counts how the atoms share the space.", "Our own script averages the atoms' charges, and gives any maximum of the density on a bond between two like atoms of a non-metal or metalloid to those atoms.", "The remaining notes are on the crystal's structure and ground state.", "In a crystal of molecules, the gap in r²SCAN+rVV10 was typically 35 to 45% narrower than by G₀W₀ in our tests."], "structure": {"cell": {"a": 6.396, "b": 6.693, "c": 10.122, "alpha": 77.2, "beta": 77.48, "gamma": 82.1}, "sites": [["C", "2i", 0.0202, 0.3024, 0.3388], ["C", "2i", 0.1251, 0.8194, 0.7025], ["C", "2i", 0.1318, 0.7498, 0.8567], ["C", "2i", 0.2851, 0.8652, 0.9014], ["C", "2i", 0.2884, 0.7975, 0.0547], ["H", "2i", -0.0308, 0.7719, 0.9177], ["H", "2i", 0.0643, 0.591, 0.3581], ["H", "2i", 0.0698, 0.9825, 0.679], ["H", "2i", 0.129, 0.8254, 0.117], ["H", "2i", 0.1868, 0.4429, 0.6744], ["H", "2i", 0.182, 0.5846, 0.8789], ["H", "2i", 0.2377, 0.0579, 0.3775], ["H", "2i", 0.239, 1.0311, 0.8763], ["H", "2i", 0.3069, 0.2946, 0.3955], ["H", "2i", 0.2865, 0.7985, 0.6413], ["H", "2i", 0.3383, 0.633, 0.0817], ["H", "2i", 0.3989, 0.8803, 0.0863], ["H", "2i", 0.4467, 0.8401, 0.8403], ["O", "2i", 0.2381, 0.7761, 0.3837], ["O", "2i", 0.4348, 0.1825, 0.6088], ["O", "2i", 0.496, 0.5373, 0.3415], ["N", "2i", 0.0347, 0.5003, 0.6634], ["N", "2i", 0.2037, 0.2129, 0.3706], ["N", "2i", 0.4347, 0.7102, 0.3724]], "relaxed_in": "r²SCAN+rVV10", "starting_structure": "a measured one from the Crystallography Open Database"}, "values": {"mean_charges_e": {"C": 0.28, "H": 0.17, "O": -0.58, "N": -0.6}, "charges_of_unlike_sites_e": {"C1": 1.31, "C2": 0.03, "C3": 0.03, "C4": 0.04, "C5": -0.01, "H1": 0.0, "H2": 0.51, "H3": 0.05, "H4": 0.0, "H5": 0.5, "H6": 0.01, "H7": 0.52, "H8": -0.01, "H9": 0.49, "H10": 0.07, "H11": 0.01, "H12": 0.01, "H13": 0.0, "O1": -0.61, "O2": -0.55, "O3": -0.59, "N1": -1.35, "N2": -1.34, "N3": 0.88}, "mean_basin_volumes_Å3": {"C": 8.0, "H": 5.7, "O": 15.2, "N": 12.9}}, "ground_state": {"method": "r²SCAN+rVV10", "program": "our DFT code", "energy_above_hull_meV_per_atom": 253, "magnetic_order": "none"}, "notes_on_the_results": {"notes": ["The basins leave out 3% of the cell, where the density is under 0.001 electrons per bohr³.", "The remaining notes are on the crystal's structure and ground state.", "Its volume ends 5% smaller than in the measured structure from which it began. The calculation leaves out thermal and zero-point expansion."]}, "run_times": {"this_property": ["Our DFT code, r²SCAN+rVV10 single point with Bader charges (48 atoms, 120 k-points): 36 s on 16 vCPUs (AMD EPYC)."]}}